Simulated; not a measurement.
{"formula": "Cu2CdSnSe2S2", "space_group": "Fmm2", "property": "band gap under pressure", "method": {"name": "r²SCAN, from cells of slightly less and more volume with the shape and atoms relaxed, at 0 K", "program": "dft", "known_error": "In our tests of r²SCAN on nine mostly stiff crystals without moments, the gap's dE/d ln V was on average 1.0 eV from the measured one and its dE/dP 7 meV per GPa, though a soft crystal's error per GPa can be many times that."}, "notes": ["The remaining notes are on the crystal's structure and ground state.", "The ground state's two gaps alone don't show whether spin–orbit coupling has inverted the bands.", "r²SCAN puts Cu's and Ag's filled d levels too high, so such a compound's gap is typically 0.6 to 1.1 eV too narrow, and can close."], "caution": "Some of these results are doubtful; see the notes after them.", "values": {"gap_slope_with_pressure_meV_per_GPa": 30.1, "gap_slope_with_log_volume_eV": -1.97, "least_direct_gap_slope_with_log_volume_eV": -1.97, "hydrostatic_bulk_modulus_GPa": 65.6}, "structure": {"cell": {"a": 8.08, "b": 8.071, "c": 11.194}, "sites": [["Cu", "8b", 0.25, 0.25, 0], ["Cd", "4a", 0, 0, 0.2282], ["Sn", "4a", 0, 0, 0.7345], ["Se", "8d", 0.2464, 0, 0.8776], ["S", "8c", 0, 0.2393, 0.5976]], "relaxed_in": "r²SCAN", "starting_structure": "a calculated one from the Open Quantum Materials Database"}, "ground_state": {"method": "r²SCAN", "program": "dft", "energy_above_hull_meV_per_atom": 20, "band_gap_eV": 0.19, "band_gap_with_spin_orbit_eV": 0.17, "magnetic_order": "none"}, "notes_on_the_results": {"notes": ["With 1% less and more volume (steps of 0.01 in ln V), and the shape and atoms relaxed, the pressure changes by +0.67 and −0.64 GPa, which is a bulk modulus of 65.6 GPa. Each 1% of volume changes a by 0.30%, b by 0.35% and c by 0.35%.", "The r²SCAN gap changes by +20 meV when squeezed and by −20 meV when stretched, so dE/d ln V is −1.97 eV and dE/dP is 30.1 meV per GPa.", "The gap stays direct, so the least direct gap has nearly the same slope.", "Spin–orbit coupling may invert the bands, and these values, which leave it out, could then be far off."]}, "run_times": {"this_property": ["r²SCAN relaxation in a fixed cell, 6 runs (8 atoms, 200 k-points): from 8 s (2 steps) to 17 s (5 steps) on 16 vCPUs (AMD EPYC), summing to 72 s.", "r²SCAN single point with band energies, 3 runs (8 atoms, 128 k-points, bands at 110 k-points): 76 to 78 s each on 4 vCPUs (Intel Xeon), summing to 3.9 min.", "Together these used 35 vCPU-minutes."]}}